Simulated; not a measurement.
{"material": "amorphous Ti₅₈La₂₂Ge₂₀ oxide", "family": "optical oxide films and glasses", "design": {"base": "Ti", "second": "La", "second_percent": 22, "third": "Ge", "third_percent": 20, "fourth": null, "fourth_percent": 0}, "nominal_atomic_percent": {"Ge": 6.92, "La": 7.61, "O": 65.4, "Ti": 20.07}, "method": "One cell of this glass, which learned potentials quenched from the melt and DFT then relaxed. One cell's values scatter about the glass's. Springs kept the hot anions from pairing. So fast a quench leaves more disorder than a real glass has, and the composition may really crystallise or unmix. VASP then calculated the cells in r²SCAN+rVV10 at one k-point, without spin. A cell counts as relaxed if no force is over 0.15 eV/Å. A learned potential proposes how the ions follow a strain or a field, and directions in which it slides are pinned. That can leave one cell's modulus a fifth too high. The moduli are Voigt's averages, an upper bound. Neighbours are counted within 1.32 times the cation's usual distance to its three nearest anions, and their means are over the cations. The mean bond length averages each kind of bond's median. The formation energy is from the elements' crystals and molecules, whose runs had their own cutoff and k-meshes, with no correction. The electrons' responses are plain r²SCAN's. The spectrum is of independent electrons on a finer mesh, with the empty bands raised by HSE06's shift. Tauc's line is fitted where α is 30,000 to 200,000 per cm, and no gap is given where it ends well below the cells' lowest transitions. The index is at 633 nm, from ε∞ in a finite field, with that spectrum's dispersion.", "check_against_measurements": {"summary": "Against measurements on dense films and bulk glasses of oxides and oxynitrides, this method's mean error, and its root-mean-square error in a change, were: density 1% low and 5% (45 cases); Young's modulus 18% low and 21% (29 cases); index 1% high and 3% (34 cases); dielectric constant κ 3% low and 37% (76 cases); Tauc gap 13% low and 23% (31 cases, and 1 with no value). Over amorphous materials of all sorts, they were 1% high and 2% for 50 bond lengths, and 1% high and 13% for 53 coordination numbers. No formation energy or thermal conductivity was compared.", "properties": {"density": {"bar": "met", "least_change_taken_as_resolved": "12%"}, "Young's modulus": {"bar": "missed, with an error in a change of 21% (23% among films), against a bar of 11% and 64% for predicting no change", "least_change_taken_as_resolved": "26%"}, "refractive index": {"bar": "missed, with an error in a change of 4.1% among films, against a bar of 3.5% and 19% for predicting no change", "least_change_taken_as_resolved": "7%"}, "dielectric constant κ": {"bar": "missed, with an error in a change of 37% (45% among films), against a bar of 15% and 90% for predicting no change", "least_change_taken_as_resolved": "57%"}, "Tauc gap": {"bar": "missed, with an error in a change of 23%, against a bar of 9% and 39% for predicting no change", "least_change_taken_as_resolved": "26%"}, "mean bond length": {"bar": "missed, with an error in a change of 2.7% among films, against a bar of 2% and 22% for predicting no change", "least_change_taken_as_resolved": "4%"}, "mean coordination number": {"bar": "missed, with an error in a change of 13% (15% among films), against a bar of 10% and 69% for predicting no change", "least_change_taken_as_resolved": "17%"}}}, "atoms_in_the_cell": {"Ge": 7, "La": 8, "O": 68, "Ti": 21}, "density_g_per_cm3": 4.709, "youngs_modulus_gpa": 110.297, "mean_coordination": 5.972, "mean_bond_length_angstrom": 2.088, "formation_energy_ev_per_atom": -3.137, "static_dielectric_constant": 22.99, "refractive_index": 2.187, "tauc_gap_ev": 4.241, "bulk_modulus_gpa": 86.456, "shear_modulus_gpa": 42.838, "electronic_dielectric_constant": 4.562, "hse06_gap_between_levels_at_gamma_ev": 4.075, "failures": [], "structure_from_the_learned_potential": {"cubic_cell_side_angstrom": 10.941, "positions_angstrom": {"Ge": [[6.238, 4.46, 5.131], [6.331, 8.43, 3.594], [9.245, 8.554, 5.138], [4.58, 0.501, 6.822], [3.734, 0.138, 1.65], [1.2, 2.623, 10.331], [5.451, 5.508, 7.675]], "La": [[10.353, 0.339, 1.619], [1.704, 5.95, 8.345], [1.843, 9.426, 10.061], [0.029, 2.676, 7.461], [9.257, 8.665, 8.603], [6.111, 1.322, 3.598], [6.089, 0.527, 10.151], [2.306, 6.105, 1.601]], "O": [[3.717, 0.246, 3.384], [10.387, 9.626, 10.768], [2.777, 3.597, 1.722], [2.77, 7.645, 6.414], [3.487, 1.328, 5.765], [10.056, 9.699, 3.878], [4.741, 9.458, 9.632], [7.484, 3.136, 4.883], [10.761, 5.413, 6.779], [8.83, 7.568, 10.775], [2.687, 3.231, 7.282], [4.119, 5.715, 3.272], [2.36, 10.025, 7.779], [4.721, 1.579, 1.314], [4.983, 3.263, 4.678], [9.939, 6.761, 2.194], [0.682, 8.935, 1.938], [2.309, 0.123, 0.719], [9.317, 1.383, 3.837], [7.437, 10.131, 8.43], [6.556, 10.107, 3.47], [7.505, 5.647, 1.3], [8.766, 3.822, 7.606], [0.749, 7.035, 10.805], [5.137, 10.075, 1.14], [1.798, 9.779, 4.796], [5.511, 2.964, 10.121], [4.457, 1.201, 8.42], [3.054, 7.615, 9.09], [6.159, 0.97, 6.118], [2.999, 2.864, 10.243], [5.82, 7.599, 2.089], [8.952, 3.89, 2.49], [10.832, 7.394, 4.779], [0.699, 0.976, 5.755], [8.208, 3.94, 10.379], [4.572, 5.312, 5.921], [3.953, 5.043, 8.627], [0.771, 4.749, 3.066], [6.683, 5.46, 3.73], [9.242, 1.212, 6.68], [2.117, 5.167, 5.407], [6.585, 5.237, 9.053], [8.771, 7.524, 6.497], [7.413, 1.667, 8.577], [2.261, 7.356, 3.647], [5.638, 3.541, 7.544], [8.245, 10.068, 5.688], [0.421, 2.524, 0.989], [3.307, 8.063, 0.766], [6.006, 3.628, 1.878], [5.448, 7.272, 7.643], [8.839, 6.3, 8.697], [6.265, 7.334, 10.444], [5.056, 7.862, 4.672], [1.062, 1.105, 3.064], [2.347, 2.782, 4.261], [10.757, 3.448, 5.106], [0.64, 1.286, 9.385], [10.517, 9.574, 6.357], [7.86, 1.609, 1.121], [8.011, 7.767, 3.89], [4.472, 5.264, 0.7], [9.213, 5.299, 4.593], [4.774, 9.756, 6.725], [0.712, 4.05, 9.43], [0.589, 8.094, 8.151], [6.988, 5.413, 6.444]], "Ti": [[1.401, 8.999, 6.753], [7.751, 3.397, 1.123], [7.373, 3.462, 8.703], [8.878, 5.709, 7.027], [0.889, 8.613, 3.693], [5.564, 5.648, 2.174], [0.309, 5.355, 4.926], [2.164, 0.73, 4.52], [4.442, 3.349, 0.649], [4.087, 3.138, 8.608], [10.404, 7.895, 0.715], [7.611, 6.18, 10.371], [4.96, 8.407, 0.311], [3.315, 3.601, 5.557], [9.168, 3.209, 4.215], [3.62, 6.805, 4.896], [1.372, 3.069, 2.645], [10.023, 0.252, 5.291], [7.625, 0.319, 7.04], [4.229, 8.502, 8.009], [8.561, 5.976, 2.983]]}}, "structure_relaxed_by_dft": {"cubic_cell_side_angstrom": 10.94, "positions_angstrom": {"Ge": [[6.232, 4.461, 5.13], [6.326, 8.44, 3.587], [9.243, 8.548, 5.126], [4.582, 0.501, 6.815], [3.732, 0.136, 1.658], [1.201, 2.606, 10.339], [5.442, 5.504, 7.677]], "La": [[10.386, 0.31, 1.614], [1.677, 5.965, 8.397], [1.845, 9.445, 10.048], [0.048, 2.675, 7.458], [9.261, 8.65, 8.585], [6.127, 1.342, 3.587], [6.082, 0.531, 10.167], [2.31, 6.102, 1.614]], "O": [[3.713, 0.242, 3.395], [10.389, 9.601, 10.751], [2.78, 3.596, 1.722], [2.784, 7.653, 6.421], [3.475, 1.324, 5.769], [10.056, 9.706, 3.872], [4.733, 9.476, 9.623], [7.479, 3.135, 4.882], [10.778, 5.403, 6.777], [8.847, 7.548, 10.759], [2.681, 3.231, 7.283], [4.124, 5.736, 3.274], [2.385, 10.028, 7.773], [4.726, 1.58, 1.322], [4.967, 3.264, 4.665], [9.934, 6.77, 2.194], [0.674, 8.926, 1.926], [2.296, 0.126, 0.731], [9.324, 1.391, 3.842], [7.451, 10.14, 8.462], [6.565, 10.118, 3.451], [7.503, 5.665, 1.307], [8.765, 3.812, 7.614], [0.772, 7.004, 10.794], [5.124, 10.069, 1.132], [1.798, 9.778, 4.788], [5.489, 2.971, 10.114], [4.463, 1.214, 8.412], [3.07, 7.62, 9.1], [6.166, 0.969, 6.111], [3.0, 2.836, 10.254], [5.821, 7.604, 2.081], [8.944, 3.91, 2.498], [10.819, 7.39, 4.769], [0.69, 0.969, 5.752], [8.189, 3.952, 10.383], [4.585, 5.321, 5.915], [3.934, 5.038, 8.624], [0.768, 4.748, 3.068], [6.687, 5.459, 3.723], [9.236, 1.211, 6.691], [2.141, 5.175, 5.386], [6.562, 5.233, 9.071], [8.788, 7.505, 6.488], [7.393, 1.671, 8.575], [2.241, 7.351, 3.66], [5.635, 3.543, 7.54], [8.246, 10.056, 5.701], [0.419, 2.516, 0.996], [3.299, 8.068, 0.773], [6.006, 3.642, 1.87], [5.453, 7.269, 7.647], [8.823, 6.289, 8.687], [6.273, 7.342, 10.449], [5.044, 7.883, 4.669], [1.059, 1.11, 3.068], [2.337, 2.781, 4.261], [10.768, 3.45, 5.101], [0.649, 1.264, 9.38], [10.53, 9.563, 6.351], [7.837, 1.616, 1.133], [8.006, 7.762, 3.886], [4.464, 5.27, 0.698], [9.221, 5.295, 4.604], [4.792, 9.752, 6.728], [0.713, 4.041, 9.444], [0.602, 8.113, 8.153], [6.998, 5.405, 6.453]], "Ti": [[1.422, 9.003, 6.743], [7.751, 3.403, 1.129], [7.355, 3.464, 8.699], [8.875, 5.693, 7.012], [0.886, 8.61, 3.685], [5.573, 5.662, 2.159], [0.316, 5.365, 4.932], [2.166, 0.73, 4.523], [4.434, 3.35, 0.668], [4.075, 3.133, 8.625], [10.412, 7.864, 0.697], [7.607, 6.17, 10.364], [4.946, 8.409, 0.283], [3.306, 3.606, 5.558], [9.172, 3.213, 4.222], [3.624, 6.798, 4.886], [1.369, 3.068, 2.648], [10.009, 0.244, 5.296], [7.623, 0.323, 7.057], [4.233, 8.497, 7.998], [8.559, 5.964, 2.983]]}}, "run_times": ["melt and quench on the learned potential PET-MAD-S 1.6 (with VASP's single points, to correct its pressure), 6 runs (96 to 104 atoms): 8,618 to 12,144 s each on 4 vCPUs (AMD EPYC).", "r²SCAN+rVV10 relaxation in VASP, 6 runs (96 to 104 atoms): 813 to 2,194 s each on 16 vCPUs (AMD EPYC, Intel Xeon).", "r²SCAN response to a field in VASP, 4 runs (101 to 104 atoms): 1,683 to 4,493 s each on 16 vCPUs (AMD EPYC, Intel Xeon).", "r²SCAN+rVV10 force constants in VASP, 4 runs (101 to 104 atoms): 1,426 to 2,456 s each on 16 vCPUs (AMD EPYC).", "r²SCAN+rVV10 elastic constants in VASP, 6 runs (96 to 104 atoms): 2,284 to 3,742 s each on 16 vCPUs (AMD EPYC).", "HSE06 levels in VASP, 4 runs (101 to 104 atoms): 252 to 479 s each on 16 vCPUs (AMD EPYC, Intel Xeon).", "r²SCAN optical spectrum in VASP, 4 runs (101 to 104 atoms): 757 to 1,482 s each on 16 vCPUs (AMD EPYC)."]}